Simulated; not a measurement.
{"material": "Pnma Co₂Si(101) on Pm-3m RuAl(111)", "family": "joints between two conductors", "design": {"substrate": "RuAl", "film": "Co2Si", "fit": 1}, "method": "One abrupt interface between two stoichiometric slabs in vacuum, at 0 K, with the film strained to the substrate. Indices are on the axes of each space group's standard setting. Each crystal was relaxed beforehand in r²SCAN+rVV10 in VASP. The learned potential PET-MAD ranked its faces and endings, and with D3 chose the arrangement, and but for magnetic metals and some other magnets set the film's thinning and inner displacements and each slab's far face, which DFT holds as they are. r²SCAN+rVV10 in our DFT code (PAW, 480 eV, dipole correction) relaxed up to 6 Å on each side of the interface, and the same atoms of each slab alone, for up to three pairs of endings. The values are those of the pair with the highest work of separation less the cost of its two cuts, which is the potential's less what the bare slabs gain in DFT.", "check_against_measurements": {"summary": "The works were compared with published values for 30 pairs. The 6 pairs of solid elements, whose values rest on estimated surface energies, were 0.27 J/m² off (root mean square), but the 24 of a metal on a carbide, nitride or boride, mostly measured as liquid drops and then raised by 28% (the median by which the solid metals' calculated surface energies exceed their liquids' measured surface tensions), were 1.3 J/m² too high on average, and their differences hardly beat predicting none (1.15 against 1.26 J/m²). The work functions of 41 faces, nearly all of elements, were 0.31 eV off, and 0.11 eV too low on average. Works between other compounds, and the distance, are unchecked. About a fifth of the library was added after this comparison: most of its magnets, ordered alloys and semimetals, every crystal of over 24 atoms, and those with Pr, Nd or a noble gas.", "properties": {"work of separation": {"bar": "missed, with an error in a change of 1.18 J/m², against a bar of 0.45 and 1.44 for predicting no change", "least_change_taken_as_resolved": "1.45 J/m²"}, "contact potential": {"bar": "missed, with an error in a change of 0.41 eV, against a bar of 0.30 and 0.82 for predicting no change", "least_change_taken_as_resolved": "0.45 eV"}}}, "warnings": ["Co₂Si is taken to have no magnetic order, and so has no spin here, whether or not r²SCAN would give it a moment.", "Nothing tests how far the two crystals would react in time, or whether this interface could be grown. Other faces, endings or oxygen contents can give very different values."], "caution": "Some of these results are doubtful; see the notes after them.", "substrate": {"formula": "RuAl", "space_group": "Pm-3m", "lattice_lengths_A": [2.979, 2.979, 2.979], "face": "(111)", "cells_in_the_ending": 1, "outer_planes_before_relaxing": "Ru, Al at 0.9 Å, Ru at 1.7 Å, Al at 2.6 Å", "on_the_relaxed_bare_face": "each element's outermost atom lies at a depth of 0.0 Å for Ru and 0.7 Å for Al", "bare_work_function_eV": 4.64}, "film": {"formula": "Co2Si", "space_group": "Pnma", "lattice_lengths_A": [4.798, 3.659, 6.982], "face": "(101)", "cells_in_the_ending": 1, "outer_planes_before_relaxing": "Si, Co at 0.3 Å, Co₂Si at 0.7 Å, Co at 1.2 Å", "on_the_relaxed_bare_face": "each element's outermost atom lies at a depth of 0.0 Å for Si and 0.3 Å for Co", "note": "The lattice lengths are the unstrained crystal's, and the bare levels the strained film's.", "bare_work_function_eV": 4.93}, "fit": "2 cells of Co₂Si(101) on 4 of RuAl(111), with [010] along [1-21], in 61.5 Å² and 128 atoms; the film is strained by −0.3% and −0.5% in the plane and +0.5% along its normal", "values": {"work_of_separation_J_per_m2": 4.93, "shortest_distance_across_A": 2.18, "contact_potential_eV": 0.28}, "standard_errors": {}, "definitions": {"work_of_separation_J_per_m2": "The energy to part the interface into two relaxed slabs, with the film still strained.", "shortest_distance_across_A": "The shortest distance between an atom of the substrate and one of the film.", "contact_potential_eV": "The film's work function less the substrate's, on the bare faces that join."}, "search": ["the learned potential PET-MAD, with D3's dispersion, relaxed 48 placings of 6 pairs of endings, and has a work of separation of 5.21 J/m² for this one", "RuAl ends, before relaxing and in one cell of its face, in Ru, Al at 0.9 Å, Ru at 1.7 Å, Al at 2.6 Å", "Co₂Si ends, before relaxing and in one cell of its face, in Si, Co at 0.3 Å, Co₂Si at 0.7 Å, Co at 1.2 Å"], "other_endings": ["in the same DFT with Co₂Si ending in Co, Co₂Si at 0.5 Å, Co at 0.9 Å, Si at 1.2 Å, which ranks 0.17 J/m² behind: contact potential +0.35 eV and work of separation 4.85 J/m², with a bare work function of 4.99 eV for Co₂Si and Si–Ru nearest across (its joined cell's furthest atom, of Si, moved 0.51 Å)", "in the same DFT with Co₂Si ending in Co₂Si, Co at 0.5 Å, Si at 0.8 Å, Si at 1.6 Å, which ranks 0.43 J/m² behind: contact potential +0.09 eV and work of separation 4.77 J/m², with a bare work function of 4.73 eV for Co₂Si and Co–Ru nearest across (its joined cell's furthest atom, of Si, moved 1.15 Å)"], "bonding": "shortest distance across 2.18 Å (Co–Ru, the film's atom first); contacts within 1.17 times their covalent radii and 0.7 Å of both atoms' shortest: Co–Ru 24.4 per nm² at 2.18–3.02 Å, Si–Ru 14.6 per nm² at 2.30–2.67 Å, Co–Al 6.5 per nm² at 2.43–2.76 Å, Si–Al 3.3 per nm² at 2.50–2.60 Å", "structure": {"cell_A": [[0.0, 7.296, 0.0], [-8.425, 0.0, 0.0], [0.0, 0.0, 38.4]], "symbols": "Al Ru Al Ru Al Ru Al Ru Al Ru Al Ru Al Ru Al Ru Al Ru Al Ru Al Ru Al Ru Al Ru Al Ru Al Ru Al Ru Al Ru Al Ru Al Ru Al Ru Al Ru Al Ru Al Ru Al Ru Al Ru Al Ru Al Ru Al Ru Si Co Co Co Si Co Co Si Co Co Co Si Si Co Co Co Si Co Co Si Co Co Co Si Si Co Co Co Si Co Co Si Co Co Co Si Si Co Co Co Si Co Co Si Co Co Co Si Si Co Co Co Si Co Co Si Co Co Co Si Si Co Co Co Si Co Co Si Co Co Co Si", "substrate_atoms": 56, "positions_from_the_learned_potential_A": [[-2.11, 1.21, 7.68], [-6.32, 3.65, 8.39], [-4.21, 2.43, 9.3], [-2.11, 1.22, 10.15], [-6.32, 3.65, 10.99], [-4.21, 2.43, 11.86], [-2.11, 1.22, 12.71], [-6.32, 3.66, 13.56], [-4.21, 2.44, 14.37], [-2.09, 1.23, 15.26], [-6.34, 3.65, 16.07], [-4.21, 2.37, 16.95], [-2.09, 1.35, 17.75], [-4.4, 7.12, 18.42], [-4.21, 4.86, 7.68], [-0.0, 7.29, 8.39], [-6.32, 6.08, 9.3], [-4.21, 4.86, 10.15], [-0.0, 7.3, 10.99], [-6.32, 6.08, 11.86], [-4.21, 4.86, 12.71], [-0.0, 7.29, 13.56], [-6.32, 6.06, 14.46], [-4.19, 4.85, 15.33], [-0.02, 0.01, 16.07], [-6.29, 6.06, 17.17], [-4.14, 4.69, 17.91], [-6.29, 3.66, 18.58], [-6.32, 1.21, 7.68], [-2.11, 3.65, 8.39], [-8.42, 2.43, 9.3], [-6.32, 1.22, 10.15], [-2.11, 3.65, 10.99], [-8.42, 2.43, 11.86], [-6.32, 1.22, 12.71], [-2.1, 3.66, 13.58], [-0.0, 2.45, 14.45], [-6.33, 1.21, 15.25], [-2.09, 3.69, 16.2], [-0.03, 2.44, 17.1], [-6.38, 1.28, 17.73], [-8.3, 7.26, 18.58], [-8.42, 4.86, 7.68], [-4.21, 7.29, 8.39], [-2.11, 6.08, 9.3], [-0.0, 4.86, 10.15], [-4.21, 7.3, 10.99], [-2.11, 6.08, 11.86], [0.0, 4.86, 12.71], [-4.21, 7.28, 13.52], [-2.1, 6.08, 14.47], [-0.02, 4.88, 15.33], [-4.18, 7.29, 15.96], [-2.12, 6.13, 17.27], [-0.04, 4.79, 17.88], [-2.2, 3.62, 19.13], [-4.89, 1.85, 30.72], [-6.55, 3.67, 30.43], [-2.61, 1.85, 30.1], [-0.8, 3.67, 30.12], [-7.93, 1.85, 30.11], [-4.3, 3.67, 29.61], [-6.01, 1.85, 28.76], [-2.32, 3.67, 28.48], [-0.98, 1.84, 28.31], [-7.65, 3.67, 28.3], [-3.61, 1.85, 27.98], [-5.35, 3.67, 27.6], [-7.61, 1.85, 26.88], [-0.91, 3.67, 26.56], [-5.33, 1.84, 26.24], [-3.51, 3.67, 26.23], [-2.2, 1.85, 26.06], [-7.01, 3.67, 25.72], [-0.24, 1.84, 24.85], [-5.04, 3.67, 24.52], [-3.72, 1.85, 24.36], [-1.91, 3.67, 24.32], [-6.34, 1.87, 24.02], [-8.06, 3.66, 23.68], [-1.9, 1.86, 22.98], [-3.64, 3.68, 22.62], [-8.07, 1.86, 22.26], [-6.26, 3.67, 22.23], [-4.91, 1.88, 22.09], [-1.36, 3.63, 21.64], [-2.89, 1.86, 20.91], [-7.78, 3.63, 20.49], [-6.46, 1.73, 20.34], [-4.6, 3.86, 20.44], [-0.68, 1.81, 19.98], [-4.4, 2.1, 19.23], [-4.89, 5.49, 30.72], [-6.55, 0.02, 30.43], [-2.61, 5.49, 30.1], [-0.8, 0.02, 30.12], [-7.93, 5.49, 30.11], [-4.3, 0.02, 29.61], [-6.01, 5.49, 28.76], [-2.32, 0.02, 28.48], [-0.98, 5.49, 28.31], [-7.65, 0.02, 28.3], [-3.61, 5.49, 27.98], [-5.35, 0.02, 27.6], [-7.61, 5.49, 26.88], [-0.91, 0.02, 26.56], [-5.33, 5.49, 26.24], [-3.51, 0.02, 26.23], [-2.2, 5.49, 26.06], [-7.01, 0.02, 25.72], [-0.24, 5.49, 24.85], [-5.05, 0.02, 24.55], [-3.72, 5.49, 24.35], [-1.9, 0.01, 24.34], [-6.33, 5.48, 24.01], [-8.07, 0.02, 23.66], [-1.88, 5.47, 22.95], [-3.62, 0.03, 22.68], [-8.04, 5.46, 22.26], [-6.2, 0.06, 22.34], [-4.98, 5.52, 22.06], [-1.35, 0.03, 21.8], [-2.95, 5.42, 20.95], [-7.79, 0.0, 20.83], [-6.46, 5.6, 20.15], [-4.55, 0.06, 20.59], [-0.71, 5.44, 20.13], [-2.22, 7.12, 19.7]], "relaxed_positions_A": [[-2.11, 1.21, 7.68], [-6.32, 3.65, 8.39], [-4.21, 2.43, 9.3], [-2.11, 1.22, 10.15], [-6.32, 3.65, 10.99], [-4.21, 2.43, 11.86], [-2.11, 1.22, 12.71], [-6.33, 3.67, 13.57], [-4.22, 2.44, 14.37], [-2.09, 1.25, 15.27], [-6.34, 3.65, 16.07], [-4.21, 2.38, 16.95], [-2.1, 1.37, 17.77], [-4.4, 7.15, 18.43], [-4.21, 4.86, 7.68], [0.0, 7.29, 8.39], [-6.32, 6.08, 9.3], [-4.21, 4.86, 10.15], [-0.0, 7.3, 10.99], [-6.32, 6.08, 11.86], [-4.21, 4.86, 12.71], [-0.01, 7.29, 13.56], [-6.32, 6.07, 14.47], [-4.2, 4.86, 15.33], [-0.02, 0.02, 16.05], [-6.33, 6.06, 17.23], [-4.11, 4.71, 17.89], [-6.26, 3.72, 18.59], [-6.32, 1.21, 7.68], [-2.11, 3.65, 8.39], [-8.42, 2.43, 9.3], [-6.32, 1.22, 10.15], [-2.11, 3.65, 10.99], [-8.42, 2.43, 11.86], [-6.32, 1.22, 12.71], [-2.1, 3.67, 13.6], [0.0, 2.45, 14.45], [-6.33, 1.21, 15.27], [-2.1, 3.7, 16.21], [-0.03, 2.43, 17.12], [-6.37, 1.33, 17.77], [-8.3, 7.22, 18.56], [-8.42, 4.86, 7.68], [-4.21, 7.29, 8.39], [-2.11, 6.08, 9.3], [-0.0, 4.86, 10.15], [-4.21, 7.3, 10.99], [-2.11, 6.08, 11.86], [0.0, 4.86, 12.71], [-4.21, 7.29, 13.53], [-2.11, 6.09, 14.48], [-0.02, 4.88, 15.35], [-4.19, 7.29, 15.95], [-2.11, 6.17, 17.27], [-0.08, 4.75, 17.91], [-2.21, 3.64, 19.15], [-4.9, 1.86, 30.78], [-6.56, 3.68, 30.5], [-2.62, 1.86, 30.17], [-0.81, 3.68, 30.18], [-7.94, 1.86, 30.18], [-4.31, 3.68, 29.68], [-6.02, 1.86, 28.82], [-2.33, 3.68, 28.54], [-0.99, 1.86, 28.37], [-7.66, 3.68, 28.36], [-3.62, 1.86, 28.04], [-5.36, 3.68, 27.66], [-7.62, 1.86, 26.95], [-0.92, 3.68, 26.62], [-5.34, 1.86, 26.3], [-3.52, 3.68, 26.29], [-2.21, 1.86, 26.13], [-7.02, 3.68, 25.78], [-0.25, 1.85, 24.91], [-5.04, 3.68, 24.59], [-3.72, 1.86, 24.43], [-1.9, 3.68, 24.39], [-6.34, 1.88, 24.07], [-8.05, 3.68, 23.71], [-1.91, 1.87, 23.03], [-3.62, 3.69, 22.68], [-8.06, 1.87, 22.29], [-6.23, 3.68, 22.3], [-4.88, 1.89, 22.1], [-1.34, 3.64, 21.66], [-2.85, 1.86, 20.94], [-7.72, 3.66, 20.54], [-6.42, 1.75, 20.38], [-4.58, 3.87, 20.48], [-0.63, 1.85, 19.96], [-4.37, 2.13, 19.23], [-4.9, 5.5, 30.78], [-6.56, 0.03, 30.5], [-2.62, 5.5, 30.17], [-0.81, 0.03, 30.18], [-7.94, 5.5, 30.18], [-4.31, 0.03, 29.68], [-6.02, 5.5, 28.82], [-2.33, 0.03, 28.54], [-0.99, 5.5, 28.37], [-7.66, 0.03, 28.36], [-3.62, 5.5, 28.04], [-5.36, 0.03, 27.66], [-7.62, 5.5, 26.95], [-0.92, 0.03, 26.62], [-5.34, 5.5, 26.3], [-3.52, 0.03, 26.29], [-2.21, 5.5, 26.13], [-7.02, 0.03, 25.78], [-0.25, 5.5, 24.9], [-5.06, 0.03, 24.6], [-3.71, 5.51, 24.41], [-1.9, 0.02, 24.41], [-6.33, 5.49, 24.06], [-8.06, 0.03, 23.71], [-1.88, 5.47, 22.99], [-3.62, 0.04, 22.73], [-8.04, 5.48, 22.29], [-6.19, 0.07, 22.38], [-4.96, 5.54, 22.09], [-1.34, 0.03, 21.86], [-2.92, 5.42, 20.99], [-7.79, 0.03, 20.83], [-6.44, 5.62, 20.21], [-4.53, 0.06, 20.6], [-0.69, 5.45, 20.16], [-2.22, 7.14, 19.75]], "largest_force_eV_per_A": 0.032}, "notes_on_the_results": {"warnings": ["The joined cell has rearranged, moving an atom of Si in Co₂Si by 2.6 Å, and another search could end elsewhere.", "Co₂Si relaxed to a volume 6% under that of the measured structure from which it started."]}, "run_times": ["structure search with the learned potential PET-MAD and D3 (128 atoms): 337 s on 16 vCPUs (AMD EPYC).", "r²SCAN+rVV10 relaxation of a slab in our DFT code, 7 runs (56 to 128 atoms): 93 to 704 s each on 16 vCPUs (Intel Xeon).", "r²SCAN+rVV10 single point of a slab in our DFT code, 7 runs (56 to 128 atoms): 74 to 563 s each on 16 vCPUs (Intel Xeon)."]}